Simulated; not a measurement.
{"formula": "K6WP4", "space_group": "P6_3mc", "property": "orbital make-up of the electronic states", "method": {"name": "r²SCAN+rVV10, with Löwdin's projections of the states", "program": "our DFT code", "known_error": "In our tests on 61 crystals, our DFT code and VASP agreed within 0.05 eV on a centre and 1 point on a share nine times in ten, but another choice of orbitals often changes a share by 10 to 60% of itself, and typically moves a centre by 0.1 eV, or by 0.3 for an early metal's d and 0.7 for a metal's p."}, "notes": ["Our DFT code projects the states on free atoms' orbitals, made orthogonal by Löwdin's method, and our own script averages over energy, so counts and shares are approximate.", "A shell's centre is the mean energy of the middle 80% of its filled states, over all its element's atoms, and its marks are the means around their 10% and 90% points. Its count includes its share of the bonds, so a formally empty shell has one too.", "Energies are from the valence-band top, and states are counted down to −17 eV. A shell may have gaps between its marks, so its centre is a mean and needn't be a level. Weight in a distant band can pull a mark far out, and the centre too.", "The shares of the highest filled and the lowest empty state are means over any states that are degenerate with them. Those within 0.3 eV can differ, since a flatter band nearby can outweigh that state.", "These states are calculated without spin–orbit coupling, which would split W 5d.", "The remaining notes are on the crystal's structure and ground state.", "The gap in r²SCAN+rVV10 is typically 20 to 30% too narrow, by our tests."], "caution": "Some of these results are doubtful; see the notes after them.", "structure": {"cell": {"a": 9.984, "c": 7.904}, "sites": [["K", "6c", 0.1459, 0.8541, 0], ["K", "6c", 0.468, 0.532, 0.3154], ["W", "2b", "1/3", "2/3", 0.7069], ["P", "2b", "1/3", "2/3", 0.9982], ["P", "6c", 0.2058, 0.7942, 0.6139]], "relaxed_in": "r²SCAN+rVV10", "starting_structure": "a calculated one from the Alexandria database"}, "values": {"filled_shells": {"K 3p": {"electrons_per_atom": 6.0, "centre_eV": -14.32, "lower_mark_eV": -14.7, "upper_mark_eV": -14.0}, "W 5d": {"electrons_per_atom": 4.8, "centre_eV": null, "lower_mark_eV": null, "upper_mark_eV": -2.1}, "P 3p": {"electrons_per_atom": 4.3, "centre_eV": -1.36, "lower_mark_eV": -2.6, "upper_mark_eV": -0.2}}, "shares_within_0.3_eV_of_the_valence_band_top_percent": {"P 3p": 92, "the rest": 7}, "shares_within_0.3_eV_of_the_conduction_band_bottom_percent": {"W 5d": 21, "P 3p": 8, "the rest": 71}, "shares_of_the_highest_filled_state_percent": {"P 3p": 96, "the rest": 4}, "shares_of_the_lowest_empty_state_percent": {"W 5d": 20, "P 3p": 3, "the rest": 77}}, "ground_state": {"method": "r²SCAN+rVV10", "program": "our DFT code", "energy_above_hull_meV_per_atom": 0, "magnetic_order": "none"}, "notes_on_the_results": {"notes": ["Part of W 5d lies far down, among the s bands, which pull its lower mark down to −6.0 eV, and can pull its centre too, which comes out at −2.35 eV, so neither is given as a value.", "The highest energy at which K 3p holds most of the states is −13.90 eV, and the next band begins 4.15 eV above that.", "The rest of the states lies in shells that aren't named, such as most elements' outer s, or in no orbital, as between the atoms. At the conduction-band bottom it is so large that the named shells are a poor description. Most metals' empty p shells aren't projected on, so their neighbours' counts and shares take in part of that weight."]}, "run_times": {"this_property": ["Our DFT code, r²SCAN+rVV10 single point with density of states (22 atoms, 36 k-points, 7×7×7 k-mesh for the density of states): 51 s on 16 vCPUs (AMD EPYC)."]}}